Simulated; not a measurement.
{"material": "ZrRh₃ on InGaP₂(001)", "family": "metallic compounds on III–V and II–VI semiconductors", "design": {"semiconductor": "InGaP2", "face": "(001)", "contact": "ZrRh3"}, "name": "ZrRh₃ on InGaP₂(001)", "semiconductor": "InGaP2", "semiconductor_face": "(001)", "contact": "ZrRh3", "contact_structure": "relaxed from COD 1539035", "contact_space_group": "Pm-3m", "spin": "none, so any magnetic order is left out", "terminating_element": null, "segregated_element": null, "method": "Periodic cells of alternating semiconductor and contact, each with two interfaces and its own orientation of the contact, which takes the strain. The learned potential PET-MAD chose each cell's endings and arrangement. Our DFT code then relaxed all but the semiconductor's middle in r²SCAN (PAW, 480 eV). A barrier joins r²SCAN's Fermi level to the bulk's HSE06 band edges through the electrostatic potential in that middle, with spin–orbit coupling in the valence edge. It and the interface energy are means of the cell's two interfaces. The interface energy is against the bulk semiconductor and the strained contact, whose strain energy is the learned potential's, at the chemical potentials given, which are in the middle of any range that is left free, and against the pure element for any added atoms. That with no reservoir has each cell at the potentials that favour it least, of those that the two crystals allow with the difference between the two mixed elements held as given. A relaxation has settled once its forces are under 0.12 eV/Å and the next step promises under 0.03 eV, or once they are under 0.35 eV/Å and two steps have gained under 0.03 eV.", "check_against_measurements": {"summary": "This method failed its comparison with measurements on such contacts. Against 47 published barriers of cleanly laid contacts on III–V crystals, nearly all pure metals and two on an antimony-covered face, it was 0.30 eV off (root mean square), and 0.19 eV too low on average. The difference between two contacts on one crystal was 0.22 eV off, which is worse than the 0.17 eV of predicting none, though the difference between two semiconductors under one metal did beat that. These compounds, the ordered alloys and interface energies are unchecked. So these values are this method's, and aren't known to be a real contact's.", "properties": {}}, "notes": ["every interface is clean and at 0 K; the search lets the outer 3 to 4 Å of each crystal mix, which for a reactive metal can take up most or all of the contact, as that may be only 11 Å thick", "the search is short and can miss the lowest arrangement, and the barriers have no image lowering or band bending", "the k-mesh is shifted to leave out the zone's centre, so states at a band's very edge aren't sampled; a negative barrier means that the Fermi level lies in the band, and its size is rough", "VASP supplied the band edges' small steps from the k-mesh to the true extrema, and the spin–orbit shift", "the two mixed elements' chemical potentials differ as the energies of formation of InP and GaP do, or as nearly as the contact allows", "InGaP₂ is an ordered crystal, which stands for the alloy with equal parts"], "caution": "Some of these results are doubtful; see the notes after them.", "electron_barrier_eV": 0.75, "hole_barrier_eV": 0.99, "hse06_band_gap_eV": 1.73, "interface_energy_J_per_m2": -0.22, "interface_energy_with_no_reservoir_J_per_m2": 0.38, "values_are": "means over the cells", "cells_without_a_result": 0, "barrier_standard_error_eV": 0.13, "barrier_standard_error_is": "from these cells' scatter", "chemical_potentials_against_the_elements_eV": {"In": -0.35, "Ga": -0.64, "P": -0.35, "Zr": -1.49, "Rh": -0.5}, "cells": [{"contact_face": "(100)", "contact_strains_percent": [1.8, 1.8], "area_angstrom2": 80.1, "formula": "Ga20In20P46Rh53Zr15", "electron_barrier_eV": 0.89, "hole_barrier_eV": 0.85, "interface_energy_J_per_m2": -0.34, "rough_electron_barriers_at_the_semiconductors_upper_and_lower_faces_from_the_field_in_its_middle_eV": [0.76, 1.02], "k_mesh": [4, 4, 1], "largest_force_eV_per_angstrom": 0.067, "relaxation_settled": true, "thickest_mixed_layer_angstrom": 2.5, "contact_atoms": 68, "contact_atoms_over_3.6_angstrom_from_the_semiconductors": 30, "structure_from_the_learned_potential": {"lattice_angstrom": [[4.002, 8.004, 0.0], [-8.004, 4.002, 0.0], [-1.309, 0.127, 36.584]], "species": ["Rh", "Zr", "Rh", "Rh", "Zr", "Zr", "Rh", "Zr", "Zr", "Rh", "P", "Rh", "Rh", "P", "P", "Rh", "P", "Rh", "P", "Rh", "Rh", "Rh", "Rh", "P", "Rh", "In", "In", "In", "In", "In", "P", "P", "P", "P", "P", "Ga", "Ga", "Ga", "Ga", "Ga", "P", "P", "P", "P", "P", "In", "In", "In", "In", "In", "P", "P", "P", "P", "P", "Ga", "Ga", "Ga", "Ga", "Ga", "P", "P", "P", "P", "P", "In", "In", "In", "In", "In", "P", "P", "P", "P", "P", "Ga", "Ga", "Ga", "Ga", "Ga", "P", "P", "P", "P", "P", "In", "In", "In", "In", "In", "P", "P", "P", "P", "P", "Ga", "Ga", "Ga", "Ga", "Rh", "P", "Rh", "Rh", "Rh", "Rh", "Rh", "P", "Rh", "Ga", "Rh", "P", "P", "P", "Rh", "Rh", "Zr", "Rh", "Zr", "Zr", "Zr", "Zr", "Rh", "Rh", "Rh", "Rh", "Rh", "Rh", "Rh", "Rh", "Rh", "Rh", "Rh", "Rh", "Rh", "Zr", "Zr", "Zr", "Zr", "Zr", "Rh", "Rh", "Rh", "Rh", "Rh", "Rh", "Rh", "Rh", "Rh", "Rh", "Rh", "Rh", "Rh", "Rh", "Rh"], "cartesian_positions_angstrom": [[-5.992, 6.041, -14.777], [-0.828, 2.489, -14.641], [-2.773, 8.436, -14.613], [2.83, 7.667, -14.613], [0.042, 8.055, -14.592], [-2.433, 11.25, -14.588], [-3.616, 2.874, -14.537], [-3.167, 5.632, -14.533], [-5.525, 8.838, -14.535], [-0.339, 5.264, -14.473], [-5.437, 6.022, -12.674], [-1.525, 6.823, -12.452], [-2.415, 1.344, -12.457], [3.504, 7.987, -12.465], [-3.311, 8.268, -12.425], [-1.345, 9.52, -12.406], [-4.131, 3.473, -12.403], [1.534, 6.646, -12.376], [0.3, 4.701, -12.334], [-1.988, 4.055, -12.301], [0.29, 2.313, -12.217], [-6.259, 4.083, -11.812], [-5.459, 8.052, -11.735], [0.063, 8.062, -11.327], [0.035, 4.123, -10.155], [-2.135, 5.812, -10.065], [-2.005, 2.326, -10.0], [-2.01, 10.31, -9.874], [2.071, 5.951, -9.815], [-6.111, 5.98, -9.806], [-0.077, 5.947, -8.362], [-4.014, 6.002, -8.374], [-3.979, 2.068, -8.378], [-3.96, 10.017, -8.286], [-0.101, 2.015, -8.252], [-3.989, 4.016, -7.02], [-3.974, 7.986, -7.03], [-0.013, -0.01, -6.969], [-0.006, 4.027, -6.974], [0.007, 8.044, -7.11], [-5.992, 4.008, -5.71], [2.027, 3.998, -5.72], [1.97, 7.995, -5.722], [-2.013, 4.008, -5.69], [-1.97, 8.002, -5.74], [-2.001, 10.005, -4.164], [-6.003, 6.003, -4.164], [2.001, 6.003, -4.164], [-2.001, 2.001, -4.164], [-2.001, 6.003, -4.164], [0.0, 10.005, -2.616], [-4.002, 6.003, -2.616], [-4.002, 10.005, -2.616], [0.0, 2.001, -2.616], [0.0, 6.003, -2.616], [-4.002, 4.002, -1.308], [-4.002, 8.004, -1.308], [0.0, 0.0, -1.308], [0.0, 4.002, -1.308], [0.0, 8.004, -1.308], [-6.003, 4.002, 0.0], [2.001, 4.002, 0.0], [2.001, 8.004, 0.0], [-2.001, 4.002, 0.0], [-2.001, 8.004, 0.0], [-2.001, 10.005, 1.549], [-6.003, 6.003, 1.549], [2.001, 6.003, 1.549], [-2.001, 2.001, 1.549], [-2.001, 6.003, 1.549], [0.0, 10.005, 3.098], [-4.002, 6.003, 3.098], [-4.002, 10.005, 3.098], [0.0, 2.001, 3.098], [0.0, 6.003, 3.098], [-4.002, 4.002, 4.406], [-4.002, 8.004, 4.406], [0.0, 0.0, 4.406], [0.0, 4.002, 4.406], [0.0, 8.004, 4.406], [-5.984, 4.041, 5.695], [1.985, 4.1, 5.719], [2.004, 7.976, 5.705], [-2.018, 3.941, 5.741], [-1.996, 7.915, 5.719], [-1.93, 9.999, 7.144], [-6.05, 6.085, 7.198], [-2.062, 1.92, 7.304], [-1.88, 5.891, 7.336], [1.915, 6.066, 7.372], [-3.912, 10.128, 8.693], [-4.032, 6.241, 8.727], [-0.036, 2.094, 8.817], [-0.073, 9.54, 8.863], [-0.018, 6.11, 9.062], [-3.061, 8.21, 9.73], [-7.411, 4.08, 9.856], [0.342, 4.036, 10.166], [-4.017, 3.014, 10.594], [-0.67, 7.846, 10.6], [-4.463, 5.899, 10.856], [-1.659, 1.823, 10.925], [-5.899, 4.322, 11.787], [1.121, 6.018, 11.864], [3.378, 7.461, 11.923], [-5.924, 7.228, 11.975], [1.154, 8.331, 12.065], [-3.164, 7.516, 12.074], [-1.97, 9.848, 12.115], [-3.121, 4.589, 12.163], [-1.277, 6.052, 12.175], [0.223, 1.65, 12.284], [-4.741, 9.243, 12.445], [-0.525, 3.854, 12.46], [-4.929, 2.97, 14.205], [-2.222, 2.561, 14.208], [1.502, 7.794, 14.26], [-4.512, 5.746, 14.298], [-1.241, 8.176, 14.351], [-3.624, 11.387, 14.384], [1.112, 4.984, 14.402], [-1.705, 5.453, 14.373], [0.681, 2.17, 14.402], [-4.106, 8.581, 14.479], [-0.544, 3.771, 16.203], [-2.881, 6.958, 16.25], [2.716, 6.206, 16.258], [0.314, 9.383, 16.203], [-6.073, 4.581, 16.24], [-5.687, 7.372, 16.272], [-0.09, 6.595, 16.243], [-2.453, 9.772, 16.235], [-0.924, 0.983, 16.199], [-3.318, 4.162, 16.192], [1.096, 4.972, 18.164], [-1.29, 8.177, 18.18], [-3.692, 11.388, 18.162], [-2.102, 2.589, 18.152], [-4.485, 5.775, 18.171], [0.694, 2.175, 18.166], [-1.698, 5.361, 18.166], [-4.076, 8.592, 18.185], [1.502, 7.773, 18.17], [-4.88, 2.976, 18.165], [-0.505, 3.823, 20.111], [-2.89, 6.97, 20.112], [2.707, 6.172, 20.128], [0.304, 9.38, 20.089], [-6.084, 4.554, 20.105], [-5.672, 7.386, 20.103], [-0.105, 6.552, 20.12], [-2.472, 9.802, 20.114], [-0.929, 0.956, 20.078], [-3.305, 4.21, 20.133]]}, "structure_relaxed_in_r2scan": {"lattice_angstrom": [[4.002, 8.004, 0.0], [-8.004, 4.002, 0.0], [-1.289, 0.18, 36.59]], "species": ["Rh", "Zr", "Rh", "Rh", "Zr", "Zr", "Rh", "Zr", "Zr", "Rh", "P", "Rh", "Rh", "P", "P", "Rh", "P", "Rh", "P", "Rh", "Rh", "Rh", "Rh", "P", "Rh", "In", "In", "In", "In", "In", "P", "P", "P", "P", "P", "Ga", "Ga", "Ga", "Ga", "Ga", "P", "P", "P", "P", "P", "In", "In", "In", "In", "In", "P", "P", "P", "P", "P", "Ga", "Ga", "Ga", "Ga", "Ga", "P", "P", "P", "P", "P", "In", "In", "In", "In", "In", "P", "P", "P", "P", "P", "Ga", "Ga", "Ga", "Ga", "Ga", "P", "P", "P", "P", "P", "In", "In", "In", "In", "In", "P", "P", "P", "P", "P", "Ga", "Ga", "Ga", "Ga", "Rh", "P", "Rh", "Rh", "Rh", "Rh", "Rh", "P", "Rh", "Ga", "Rh", "P", "P", "P", "Rh", "Rh", "Zr", "Rh", "Zr", "Zr", "Zr", "Zr", "Rh", "Rh", "Rh", "Rh", "Rh", "Rh", "Rh", "Rh", "Rh", "Rh", "Rh", "Rh", "Rh", "Zr", "Zr", "Zr", "Zr", "Zr", "Rh", "Rh", "Rh", "Rh", "Rh", "Rh", "Rh", "Rh", "Rh", "Rh", "Rh", "Rh", "Rh", "Rh", "Rh"], "cartesian_positions_angstrom": [[-6.015, 5.976, -14.683], [-0.844, 2.425, -14.656], [-2.758, 8.393, -14.615], [2.8, 7.625, -14.623], [0.022, 8.001, -14.634], [-2.439, 11.161, -14.648], [-3.605, 2.808, -14.539], [-3.146, 5.58, -14.593], [-5.538, 8.805, -14.582], [-0.346, 5.222, -14.436], [-5.404, 6.086, -12.606], [-1.658, 6.839, -12.491], [-2.406, 1.33, -12.462], [3.541, 8.009, -12.521], [-3.355, 8.375, -12.444], [-1.333, 9.53, -12.418], [-4.134, 3.486, -12.456], [1.588, 6.619, -12.393], [0.278, 4.714, -12.302], [-1.977, 4.005, -12.355], [0.304, 2.34, -12.195], [-6.227, 4.118, -11.884], [-5.467, 8.096, -11.735], [0.045, 7.964, -11.526], [0.019, 4.106, -10.124], [-2.134, 5.789, -10.098], [-1.993, 2.304, -9.994], [-2.006, 10.33, -9.906], [2.042, 5.944, -9.78], [-6.078, 6.034, -9.798], [-0.095, 5.976, -8.344], [-3.986, 5.993, -8.36], [-3.984, 2.074, -8.375], [-3.948, 10.036, -8.299], [-0.091, 2.008, -8.245], [-3.993, 4.016, -7.012], [-3.96, 7.991, -7.038], [-0.01, 0.001, -6.964], [-0.001, 4.03, -6.97], [-0.006, 8.042, -7.1], [-5.994, 4.009, -5.703], [2.037, 4.002, -5.721], [1.966, 8.001, -5.721], [-2.013, 4.008, -5.687], [-1.974, 8.008, -5.729], [-2.001, 10.005, -4.164], [-6.003, 6.003, -4.164], [2.001, 6.003, -4.164], [-2.001, 2.001, -4.164], [-2.001, 6.003, -4.164], [0.0, 10.005, -2.616], [-4.002, 6.003, -2.616], [-4.002, 10.005, -2.616], [0.0, 2.001, -2.616], [0.0, 6.003, -2.616], [-4.002, 4.002, -1.308], [-4.002, 8.004, -1.308], [0.0, 0.0, -1.308], [0.0, 4.002, -1.308], [0.0, 8.004, -1.308], [-6.003, 4.002, 0.0], [2.001, 4.002, 0.0], [2.001, 8.004, 0.0], [-2.001, 4.002, 0.0], [-2.001, 8.004, 0.0], [-2.001, 10.005, 1.549], [-6.003, 6.003, 1.549], [2.001, 6.003, 1.549], [-2.001, 2.001, 1.549], [-2.001, 6.003, 1.549], [0.0, 10.005, 3.098], [-4.002, 6.003, 3.098], [-4.002, 10.005, 3.098], [0.0, 2.001, 3.098], [0.0, 6.003, 3.098], [-4.002, 4.002, 4.406], [-4.002, 8.004, 4.406], [0.0, 0.0, 4.406], [0.0, 4.002, 4.406], [0.0, 8.004, 4.406], [-5.985, 4.051, 5.697], [1.986, 4.089, 5.714], [2.003, 7.988, 5.704], [-2.021, 3.936, 5.741], [-2.0, 7.923, 5.722], [-1.947, 10.008, 7.143], [-6.034, 6.088, 7.215], [-2.078, 1.92, 7.317], [-1.891, 5.888, 7.332], [1.911, 6.064, 7.352], [-3.925, 10.14, 8.704], [-4.018, 6.304, 8.75], [-0.034, 2.093, 8.817], [-0.094, 9.565, 8.87], [-0.015, 6.097, 9.03], [-3.03, 8.266, 9.787], [-7.386, 4.089, 9.857], [0.417, 4.049, 10.147], [-4.024, 2.992, 10.638], [-0.629, 7.849, 10.586], [-4.453, 5.906, 10.883], [-1.66, 1.815, 10.94], [-5.909, 4.352, 11.834], [1.129, 6.056, 11.93], [3.386, 7.464, 11.915], [-5.906, 7.24, 11.97], [1.148, 8.366, 12.106], [-3.131, 7.491, 12.117], [-2.001, 9.854, 12.161], [-3.142, 4.604, 12.17], [-1.267, 6.046, 12.156], [0.203, 1.649, 12.3], [-4.751, 9.237, 12.458], [-0.496, 3.875, 12.435], [-4.917, 2.984, 14.205], [-2.174, 2.561, 14.233], [1.508, 7.778, 14.253], [-4.494, 5.747, 14.334], [-1.231, 8.186, 14.38], [-3.641, 11.377, 14.403], [1.124, 4.967, 14.429], [-1.702, 5.451, 14.345], [0.711, 2.178, 14.374], [-4.092, 8.564, 14.474], [-0.536, 3.768, 16.197], [-2.858, 6.963, 16.251], [2.715, 6.2, 16.248], [0.319, 9.391, 16.197], [-6.08, 4.586, 16.232], [-5.681, 7.377, 16.28], [-0.07, 6.599, 16.24], [-2.446, 9.782, 16.22], [-0.922, 0.982, 16.186], [-3.314, 4.16, 16.192], [1.11, 4.966, 18.178], [-1.273, 8.176, 18.173], [-3.685, 11.393, 18.16], [-2.082, 2.579, 18.153], [-4.481, 5.777, 18.178], [0.706, 2.178, 18.161], [-1.681, 5.355, 18.164], [-4.066, 8.595, 18.188], [1.522, 7.771, 18.166], [-4.873, 2.98, 18.168], [-0.483, 3.797, 20.144], [-2.878, 6.959, 20.108], [2.716, 6.177, 20.141], [0.325, 9.387, 20.084], [-6.076, 4.571, 20.127], [-5.672, 7.373, 20.14], [-0.09, 6.542, 20.116], [-2.462, 9.808, 20.1], [-0.901, 0.964, 20.099], [-3.272, 4.204, 20.13]]}}, {"contact_face": "(100)", "contact_strains_percent": [1.8, 1.8], "area_angstrom2": 64.1, "formula": "Ga16In16P36Rh44Zr12", "electron_barrier_eV": 0.48, "hole_barrier_eV": 1.25, "interface_energy_J_per_m2": -0.28, "rough_electron_barriers_at_the_semiconductors_upper_and_lower_faces_from_the_field_in_its_middle_eV": [0.58, 0.39], "k_mesh": [4, 4, 1], "largest_force_eV_per_angstrom": 0.079, "relaxation_settled": true, "thickest_mixed_layer_angstrom": 0.0, "contact_atoms": 56, "contact_atoms_over_3.6_angstrom_from_the_semiconductors": 32, "structure_from_the_learned_potential": {"lattice_angstrom": [[8.004, 0.0, 0.0], [0.0, 8.004, 0.0], [0.013, -0.017, 37.093]], "species": ["Rh", "Rh", "Rh", "Rh", "Zr", "Zr", "Zr", "Zr", "Rh", "Rh", "Rh", "Rh", "Rh", "Rh", "Rh", "Rh", "P", "P", "P", "P", "In", "In", "In", "In", "P", "P", "P", "P", "Ga", "Ga", "Ga", "Ga", "P", "P", "P", "P", "In", "In", "In", "In", "P", "P", "P", "P", "Ga", "Ga", "Ga", "Ga", "P", "P", "P", "P", "In", "In", "In", "In", "P", "P", "P", "P", "Ga", "Ga", "Ga", "Ga", "P", "P", "P", "P", "In", "In", "In", "In", "P", "P", "P", "P", "Ga", "Ga", "Ga", "Ga", "P", "P", "P", "P", "Rh", "Rh", "Rh", "Rh", "Rh", "Rh", "Rh", "Rh", "Zr", "Zr", "Zr", "Zr", "Rh", "Rh", "Rh", "Rh", "Rh", "Rh", "Rh", "Rh", "Rh", "Rh", "Rh", "Rh", "Zr", "Zr", "Zr", "Zr", "Rh", "Rh", "Rh", "Rh", "Rh", "Rh", "Rh", "Rh", "Rh", "Rh", "Rh", "Rh"], "cartesian_positions_angstrom": [[1.987, 8.004, -14.7], [5.988, 8.003, -14.7], [1.986, 4.001, -14.7], [5.988, 4.002, -14.7], [7.988, 6.004, -14.668], [7.986, 2.001, -14.668], [3.985, 6.002, -14.667], [3.986, 2.001, -14.667], [7.986, 8.006, -12.689], [7.986, 4.003, -12.689], [3.984, 8.005, -12.689], [3.984, 4.004, -12.689], [1.984, 6.004, -12.658], [5.986, 2.002, -12.657], [5.986, 6.004, -12.657], [1.984, 2.002, -12.657], [1.981, 4.003, -11.591], [5.983, 8.005, -11.591], [1.981, 8.005, -11.591], [5.983, 4.003, -11.59], [2.01, 2.006, -9.863], [6.013, 2.006, -9.862], [6.012, 6.008, -9.863], [2.01, 6.008, -9.862], [0.007, 6.01, -8.338], [4.01, 2.008, -8.338], [0.008, 2.008, -8.337], [4.01, 6.01, -8.337], [0.003, 0.007, -7.023], [0.003, 4.009, -7.022], [4.005, 8.012, -7.024], [4.005, 4.009, -7.023], [6.007, -0.001, -5.727], [6.007, 4.001, -5.727], [2.005, 8.004, -5.727], [2.005, 4.001, -5.727], [6.003, 6.003, -4.164], [6.003, 2.001, -4.164], [2.001, 6.003, -4.164], [2.001, 2.001, -4.164], [8.004, 6.003, -2.616], [0.0, 2.001, -2.616], [4.002, 6.003, -2.616], [4.002, 2.001, -2.616], [0.0, 0.0, -1.308], [0.0, 4.002, -1.308], [4.002, 8.004, -1.308], [4.002, 4.002, -1.308], [6.003, 0.0, 0.0], [6.003, 4.002, 0.0], [2.001, 8.004, 0.0], [2.001, 4.002, 0.0], [6.003, 6.003, 1.549], [6.003, 2.001, 1.549], [2.001, 6.003, 1.549], [2.001, 2.001, 1.549], [8.004, 6.003, 3.098], [0.0, 2.001, 3.098], [4.002, 6.003, 3.098], [4.002, 2.001, 3.098], [0.0, 0.0, 4.406], [0.0, 4.002, 4.406], [4.002, 8.004, 4.406], [4.002, 4.002, 4.406], [6.004, -0.005, 5.722], [6.003, 3.998, 5.722], [2.001, 7.999, 5.722], [2.001, 3.997, 5.722], [6.0, 5.999, 7.262], [1.998, 5.999, 7.262], [6.0, 1.997, 7.262], [1.998, 1.997, 7.262], [8.0, 1.987, 8.814], [8.0, 5.989, 8.814], [3.998, 5.989, 8.814], [3.998, 1.987, 8.814], [0.004, 7.99, 10.094], [4.006, 7.99, 10.094], [0.004, 3.988, 10.094], [4.006, 3.988, 10.094], [6.002, 3.98, 11.567], [2.0, 7.982, 11.567], [2.0, 3.98, 11.567], [6.002, 7.982, 11.567], [4.0, 7.984, 12.671], [-0.002, 3.982, 12.671], [4.0, 3.983, 12.671], [-0.002, 7.985, 12.671], [1.999, 5.982, 12.696], [6.001, 1.98, 12.696], [1.999, 1.98, 12.697], [6.001, 5.982, 12.697], [3.998, 1.982, 14.677], [3.996, 5.985, 14.677], [7.998, 1.983, 14.677], [-0.004, 5.984, 14.677], [1.997, 7.984, 14.712], [5.999, 7.984, 14.712], [1.997, 3.982, 14.712], [5.999, 3.982, 14.712], [1.996, 1.981, 16.627], [1.996, 5.983, 16.627], [5.998, 1.981, 16.627], [5.998, 5.983, 16.627], [-0.004, 3.984, 16.623], [-0.004, 7.986, 16.623], [3.998, 3.984, 16.623], [3.998, 7.986, 16.623], [7.999, 1.984, 18.55], [7.999, 5.986, 18.55], [3.996, 1.984, 18.55], [3.997, 5.986, 18.55], [1.998, 3.984, 18.553], [1.998, 7.986, 18.553], [6.0, 3.984, 18.553], [6.0, 7.986, 18.553], [1.997, 1.983, 20.479], [1.997, 5.985, 20.479], [5.999, 1.983, 20.479], [5.999, 5.985, 20.479], [-0.003, 3.984, 20.476], [-0.003, 7.986, 20.476], [3.999, 3.984, 20.476], [3.999, 7.986, 20.476]]}, "structure_relaxed_in_r2scan": {"lattice_angstrom": [[8.004, 0.0, 0.0], [0.0, 8.004, 0.0], [0.011, -0.021, 37.025]], "species": ["Rh", "Rh", "Rh", "Rh", "Zr", "Zr", "Zr", "Zr", "Rh", "Rh", "Rh", "Rh", "Rh", "Rh", "Rh", "Rh", "P", "P", "P", "P", "In", "In", "In", "In", "P", "P", "P", "P", "Ga", "Ga", "Ga", "Ga", "P", "P", "P", "P", "In", "In", "In", "In", "P", "P", "P", "P", "Ga", "Ga", "Ga", "Ga", "P", "P", "P", "P", "In", "In", "In", "In", "P", "P", "P", "P", "Ga", "Ga", "Ga", "Ga", "P", "P", "P", "P", "In", "In", "In", "In", "P", "P", "P", "P", "Ga", "Ga", "Ga", "Ga", "P", "P", "P", "P", "Rh", "Rh", "Rh", "Rh", "Rh", "Rh", "Rh", "Rh", "Zr", "Zr", "Zr", "Zr", "Rh", "Rh", "Rh", "Rh", "Rh", "Rh", "Rh", "Rh", "Rh", "Rh", "Rh", "Rh", "Zr", "Zr", "Zr", "Zr", "Rh", "Rh", "Rh", "Rh", "Rh", "Rh", "Rh", "Rh", "Rh", "Rh", "Rh", "Rh"], "cartesian_positions_angstrom": [[1.988, 8.008, -14.688], [5.99, 8.008, -14.688], [1.988, 4.005, -14.688], [5.99, 4.005, -14.688], [7.99, 6.007, -14.67], [7.99, 2.005, -14.67], [3.988, 6.007, -14.67], [3.988, 2.005, -14.67], [7.99, 8.008, -12.702], [7.99, 4.006, -12.702], [3.988, 8.008, -12.702], [3.988, 4.006, -12.702], [1.989, 6.007, -12.656], [5.991, 2.005, -12.657], [5.991, 6.007, -12.657], [1.989, 2.005, -12.657], [1.987, 4.006, -11.619], [5.989, 8.008, -11.619], [1.986, 8.008, -11.619], [5.989, 4.006, -11.619], [2.005, 2.005, -9.886], [6.007, 2.005, -9.886], [6.006, 6.007, -9.886], [2.005, 6.007, -9.886], [0.003, 6.006, -8.343], [4.005, 2.004, -8.343], [0.003, 2.004, -8.343], [4.005, 6.006, -8.343], [0.001, 0.003, -7.028], [0.001, 4.005, -7.028], [4.003, 8.007, -7.028], [4.003, 4.005, -7.028], [6.004, 0.0, -5.719], [6.004, 4.002, -5.719], [2.002, 8.004, -5.719], [2.002, 4.002, -5.719], [6.003, 6.003, -4.164], [6.003, 2.001, -4.164], [2.001, 6.003, -4.164], [2.001, 2.001, -4.164], [8.004, 6.003, -2.616], [0.0, 2.001, -2.616], [4.002, 6.003, -2.616], [4.002, 2.001, -2.616], [0.0, 0.0, -1.308], [0.0, 4.002, -1.308], [4.002, 8.004, -1.308], [4.002, 4.002, -1.308], [6.003, 0.0, 0.0], [6.003, 4.002, 0.0], [2.001, 8.004, 0.0], [2.001, 4.002, 0.0], [6.003, 6.003, 1.549], [6.003, 2.001, 1.549], [2.001, 6.003, 1.549], [2.001, 2.001, 1.549], [8.004, 6.003, 3.098], [0.0, 2.001, 3.098], [4.002, 6.003, 3.098], [4.002, 2.001, 3.098], [0.0, 0.0, 4.406], [0.0, 4.002, 4.406], [4.002, 8.004, 4.406], [4.002, 4.002, 4.406], [6.003, -0.004, 5.72], [6.003, 3.998, 5.72], [2.001, 8.0, 5.72], [2.001, 3.998, 5.72], [6.001, 5.998, 7.277], [1.999, 5.998, 7.277], [6.001, 1.996, 7.277], [1.999, 1.996, 7.277], [8.002, 1.992, 8.837], [8.002, 5.994, 8.837], [4.0, 5.994, 8.837], [4.0, 1.992, 8.837], [0.001, 7.994, 10.128], [4.003, 7.994, 10.128], [0.001, 3.992, 10.128], [4.003, 3.992, 10.128], [6.001, 3.986, 11.606], [1.999, 7.988, 11.606], [1.999, 3.986, 11.606], [6.001, 7.988, 11.606], [4.0, 7.988, 12.687], [-0.002, 3.986, 12.687], [4.0, 3.986, 12.687], [-0.002, 7.988, 12.687], [1.998, 5.987, 12.724], [6.0, 1.985, 12.724], [1.998, 1.985, 12.724], [6.0, 5.987, 12.724], [3.999, 1.984, 14.688], [3.999, 5.986, 14.688], [8.001, 1.984, 14.688], [-0.003, 5.986, 14.688], [1.998, 7.987, 14.704], [6.0, 7.987, 14.704], [1.998, 3.985, 14.704], [6.0, 3.985, 14.704], [1.998, 1.984, 16.6], [1.998, 5.986, 16.6], [6.0, 1.984, 16.6], [6.0, 5.986, 16.6], [-0.003, 3.985, 16.614], [-0.003, 7.987, 16.614], [3.999, 3.985, 16.614], [3.999, 7.987, 16.614], [8.001, 1.984, 18.525], [8.001, 5.986, 18.525], [3.999, 1.984, 18.525], [3.999, 5.986, 18.525], [1.998, 3.985, 18.526], [1.998, 7.987, 18.526], [6.0, 3.985, 18.526], [6.0, 7.987, 18.526], [1.998, 1.984, 20.442], [1.998, 5.986, 20.442], [6.0, 1.984, 20.442], [6.0, 5.986, 20.442], [-0.003, 3.985, 20.449], [-0.003, 7.987, 20.449], [3.999, 3.985, 20.449], [3.999, 7.987, 20.449]]}}, {"contact_face": "(110)", "contact_strains_percent": [1.8, -4.0], "area_angstrom2": 64.1, "formula": "Ga16In16P37Rh40Zr15", "electron_barrier_eV": 0.87, "hole_barrier_eV": 0.87, "interface_energy_J_per_m2": -0.06, "rough_electron_barriers_at_the_semiconductors_upper_and_lower_faces_from_the_field_in_its_middle_eV": [1.0, 0.74], "k_mesh": [6, 2, 1], "largest_force_eV_per_angstrom": 0.042, "relaxation_settled": true, "thickest_mixed_layer_angstrom": 2.0, "contact_atoms": 55, "contact_atoms_over_3.6_angstrom_from_the_semiconductors": 26, "structure_from_the_learned_potential": {"lattice_angstrom": [[4.002, 4.002, 0.0], [-8.004, 8.004, 0.0], [1.797, -0.837, 37.448]], "species": ["Zr", "Rh", "Zr", "Zr", "Rh", "Rh", "Rh", "Rh", "Rh", "Rh", "Rh", "Rh", "P", "Zr", "Zr", "Rh", "P", "P", "Rh", "Rh", "Rh", "P", "In", "In", "In", "In", "P", "P", "P", "P", "Ga", "Ga", "Ga", "Ga", "P", "P", "P", "P", "In", "In", "In", "In", "P", "P", "P", "P", "Ga", "Ga", "Ga", "Ga", "P", "P", "P", "P", "In", "In", "In", "In", "P", "P", "P", "P", "Ga", "Ga", "Ga", "Ga", "P", "P", "P", "P", "In", "In", "In", "In", "P", "P", "P", "P", "Ga", "Ga", "Ga", "Ga", "P", "P", "Rh", "Zr", "P", "Rh", "Zr", "Rh", "Zr", "Zr", "P", "P", "Rh", "Rh", "Rh", "Rh", "Rh", "Rh", "Rh", "Zr", "Rh", "Rh", "Zr", "Zr", "Rh", "Rh", "Rh", "Rh", "Rh", "Rh", "Zr", "Zr", "Zr", "Rh", "Rh", "Rh", "Rh", "Rh", "Rh", "Rh", "Rh", "Rh"], "cartesian_positions_angstrom": [[-3.663, 7.12, -15.785], [-1.631, 9.146, -15.794], [-0.975, 4.415, -15.676], [1.703, 1.732, -15.61], [0.996, 6.409, -15.592], [3.703, 3.726, -15.558], [-0.694, 2.059, -14.215], [-1.357, 6.889, -14.244], [1.335, 4.064, -14.122], [-3.299, 4.742, -14.158], [-5.905, 7.41, -14.059], [-3.84, 9.424, -14.025], [-1.556, 9.15, -13.593], [0.857, 6.317, -12.913], [3.731, 3.902, -12.889], [1.669, 1.808, -12.521], [-2.148, 5.735, -12.44], [-4.716, 8.298, -12.227], [-0.937, 3.889, -12.229], [-4.417, 6.084, -11.935], [-2.449, 8.004, -11.865], [1.274, 3.958, -11.643], [-1.867, 2.398, -10.096], [-6.048, 9.88, -9.901], [-2.005, 9.688, -9.839], [-1.994, 6.423, -9.743], [0.118, 6.047, -8.414], [-4.036, 10.009, -8.352], [-0.038, 1.979, -8.358], [-4.007, 5.968, -8.262], [0.047, 7.972, -6.98], [-4.029, 7.998, -6.997], [-0.04, 0.0, -7.023], [0.032, 4.023, -7.082], [-1.997, 8.002, -5.722], [-6.035, 8.006, -5.722], [1.986, 4.001, -5.721], [-1.946, 4.004, -5.723], [-2.001, 6.003, -4.164], [-6.003, 6.003, -4.164], [2.001, 2.001, -4.164], [2.001, 6.003, -4.164], [0.0, 6.003, -2.616], [-4.002, 6.003, -2.616], [-4.002, 10.005, -2.616], [0.0, 2.001, -2.616], [0.0, 8.004, -1.308], [-4.002, 8.004, -1.308], [0.0, 0.0, -1.308], [0.0, 4.002, -1.308], [-2.001, 8.004, 0.0], [-6.003, 8.004, 0.0], [2.001, 4.002, 0.0], [-2.001, 4.002, 0.0], [-2.001, 6.003, 1.549], [-6.003, 6.003, 1.549], [2.001, 2.001, 1.549], [2.001, 6.003, 1.549], [0.0, 6.003, 3.098], [-4.002, 6.003, 3.098], [-4.002, 10.005, 3.098], [0.0, 2.001, 3.098], [0.0, 8.004, 4.406], [-4.002, 8.004, 4.406], [0.0, 0.0, 4.406], [0.0, 4.002, 4.406], [-1.985, 8.0, 5.672], [-5.997, 8.029, 5.694], [1.986, 4.034, 5.737], [-2.01, 3.957, 5.746], [-6.004, 6.003, 7.197], [-1.952, 6.013, 7.219], [-5.953, 10.032, 7.266], [1.898, 5.988, 7.392], [-3.971, 6.133, 8.689], [0.021, 1.688, 8.766], [-3.943, 9.934, 8.81], [-0.131, 5.911, 8.973], [-4.03, 4.104, 9.829], [-4.215, 7.995, 10.172], [-7.45, 7.792, 10.198], [0.341, 2.76, 10.761], [-1.717, 8.809, 11.296], [-2.252, 3.386, 11.3], [-5.915, 9.053, 11.745], [-0.514, 5.372, 11.751], [3.026, 3.235, 12.137], [-3.3, 7.625, 12.459], [-6.381, 6.659, 13.024], [0.932, 3.562, 13.006], [-3.834, 4.419, 13.207], [-1.192, 1.736, 13.292], [-1.834, 6.34, 13.719], [-4.67, 8.859, 13.752], [-4.69, 11.197, 14.544], [0.464, 6.024, 14.572], [-6.779, 9.147, 14.654], [-1.529, 4.038, 14.65], [-4.271, 6.605, 14.79], [-2.204, 8.542, 14.831], [-1.182, 1.603, 15.952], [0.846, 3.581, 15.978], [-3.842, 4.254, 16.11], [-6.534, 6.908, 16.14], [-1.838, 6.23, 16.379], [-4.534, 8.962, 16.406], [-4.21, 6.588, 17.605], [1.085, 1.293, 17.518], [-1.454, 3.851, 17.519], [-2.176, 8.608, 17.614], [3.104, 3.321, 17.507], [0.55, 5.861, 17.513], [-6.566, 6.961, 18.958], [-1.178, 1.568, 18.991], [-3.815, 4.224, 18.877], [-4.548, 8.953, 19.036], [0.834, 3.566, 18.987], [-1.838, 6.241, 19.006], [-2.186, 8.623, 20.381], [3.148, 3.24, 20.453], [0.497, 5.903, 20.37], [-4.215, 6.617, 20.371], [1.139, 1.236, 20.433], [-1.493, 3.894, 20.372]]}, "structure_relaxed_in_r2scan": {"lattice_angstrom": [[4.002, 4.002, 0.0], [-8.004, 8.004, 0.0], [1.816, -0.826, 37.443]], "species": ["Zr", "Rh", "Zr", "Zr", "Rh", "Rh", "Rh", "Rh", "Rh", "Rh", "Rh", "Rh", "P", "Zr", "Zr", "Rh", "P", "P", "Rh", "Rh", "Rh", "P", "In", "In", "In", "In", "P", "P", "P", "P", "Ga", "Ga", "Ga", "Ga", "P", "P", "P", "P", "In", "In", "In", "In", "P", "P", "P", "P", "Ga", "Ga", "Ga", "Ga", "P", "P", "P", "P", "In", "In", "In", "In", "P", "P", "P", "P", "Ga", "Ga", "Ga", "Ga", "P", "P", "P", "P", "In", "In", "In", "In", "P", "P", "P", "P", "Ga", "Ga", "Ga", "Ga", "P", "P", "Rh", "Zr", "P", "Rh", "Zr", "Rh", "Zr", "Zr", "P", "P", "Rh", "Rh", "Rh", "Rh", "Rh", "Rh", "Rh", "Zr", "Rh", "Rh", "Zr", "Zr", "Rh", "Rh", "Rh", "Rh", "Rh", "Rh", "Zr", "Zr", "Zr", "Rh", "Rh", "Rh", "Rh", "Rh", "Rh", "Rh", "Rh", "Rh"], "cartesian_positions_angstrom": [[-3.683, 7.139, -15.773], [-1.646, 9.153, -15.812], [-0.984, 4.42, -15.722], [1.695, 1.721, -15.627], [0.989, 6.4, -15.604], [3.688, 3.72, -15.592], [-0.69, 2.088, -14.194], [-1.369, 6.894, -14.224], [1.309, 4.042, -14.126], [-3.32, 4.748, -14.166], [-5.921, 7.411, -14.045], [-3.847, 9.4, -14.005], [-1.566, 9.139, -13.605], [0.86, 6.298, -12.929], [3.724, 3.901, -12.939], [1.683, 1.806, -12.545], [-2.205, 5.763, -12.462], [-4.744, 8.269, -12.215], [-1.015, 3.934, -12.236], [-4.448, 6.07, -11.932], [-2.485, 8.008, -11.862], [1.225, 3.932, -11.679], [-1.865, 2.455, -10.094], [-6.034, 9.851, -9.912], [-1.964, 9.648, -9.808], [-1.995, 6.364, -9.766], [0.127, 6.05, -8.42], [-4.021, 10.01, -8.359], [-0.032, 1.985, -8.369], [-3.985, 5.966, -8.226], [0.055, 7.966, -6.972], [-4.02, 8.001, -6.992], [-0.036, 0.003, -7.034], [0.042, 4.026, -7.089], [-1.989, 8.002, -5.714], [-6.035, 8.008, -5.721], [1.992, 4.003, -5.722], [-1.936, 4.001, -5.715], [-2.001, 6.003, -4.164], [-6.003, 6.003, -4.164], [2.001, 2.001, -4.164], [2.001, 6.003, -4.164], [0.0, 6.003, -2.616], [-4.002, 6.003, -2.616], [-4.002, 10.005, -2.616], [0.0, 2.001, -2.616], [0.0, 8.004, -1.308], [-4.002, 8.004, -1.308], [0.0, 0.0, -1.308], [0.0, 4.002, -1.308], [-2.001, 8.004, 0.0], [-6.003, 8.004, 0.0], [2.001, 4.002, 0.0], [-2.001, 4.002, 0.0], [-2.001, 6.003, 1.549], [-6.003, 6.003, 1.549], [2.001, 2.001, 1.549], [2.001, 6.003, 1.549], [0.0, 6.003, 3.098], [-4.002, 6.003, 3.098], [-4.002, 10.005, 3.098], [0.0, 2.001, 3.098], [0.0, 8.004, 4.406], [-4.002, 8.004, 4.406], [0.0, 0.0, 4.406], [0.0, 4.002, 4.406], [-1.984, 7.992, 5.672], [-5.995, 8.024, 5.701], [1.982, 4.026, 5.733], [-2.016, 3.96, 5.74], [-5.998, 5.986, 7.199], [-1.954, 6.007, 7.228], [-5.955, 10.029, 7.277], [1.896, 5.987, 7.377], [-3.973, 6.128, 8.714], [0.006, 1.674, 8.746], [-3.938, 9.914, 8.811], [-0.121, 5.894, 8.974], [-4.015, 4.08, 9.828], [-4.309, 7.996, 10.182], [-7.436, 7.769, 10.196], [0.247, 2.702, 10.771], [-1.657, 8.818, 11.34], [-2.223, 3.389, 11.311], [-5.975, 9.059, 11.773], [-0.512, 5.395, 11.749], [3.001, 3.224, 12.177], [-3.342, 7.673, 12.441], [-6.367, 6.679, 13.025], [0.922, 3.592, 12.984], [-3.758, 4.445, 13.246], [-1.177, 1.74, 13.313], [-1.873, 6.384, 13.707], [-4.666, 8.9, 13.755], [-4.701, 11.214, 14.546], [0.427, 6.005, 14.53], [-6.772, 9.161, 14.652], [-1.5, 4.044, 14.653], [-4.249, 6.649, 14.781], [-2.174, 8.565, 14.794], [-1.189, 1.605, 15.983], [0.859, 3.591, 15.98], [-3.825, 4.259, 16.082], [-6.533, 6.929, 16.119], [-1.84, 6.252, 16.367], [-4.518, 8.981, 16.399], [-4.204, 6.606, 17.6], [1.101, 1.312, 17.521], [-1.459, 3.867, 17.517], [-2.165, 8.63, 17.589], [3.116, 3.328, 17.519], [0.547, 5.894, 17.514], [-6.567, 6.977, 18.925], [-1.169, 1.586, 19.004], [-3.799, 4.237, 18.85], [-4.535, 8.961, 19.037], [0.839, 3.587, 18.952], [-1.828, 6.26, 18.989], [-2.162, 8.643, 20.353], [3.155, 3.251, 20.437], [0.5, 5.93, 20.366], [-4.213, 6.606, 20.348], [1.148, 1.244, 20.412], [-1.502, 3.926, 20.373]]}}], "notes_on_the_results": {"notes": ["in cells 1, 2 and 3 the two interfaces together are rich in the semiconductor's anions, as the search could choose among a face's endings and add atoms; a real contact with fewer to draw on could have another barrier", "in 2 of its 3 cells the two crystals have mixed, so the interface isn't abrupt: the barrier there is that of the mixed layer found, and not of the contact's own crystal and face, and the interface energy includes the heat of that reaction, as far as this thin cell and short search let it go", "the search could add or remove atoms at the chemical potentials given, as if from a reservoir, and the interface energy includes what that gained; had the two crystals been their only source, with pure elements left over or the alloy's proportions shifted, the same cells would give 0.38 J/m², or less if those elements reacted in turn", "along (001) this ordered alloy is a stack of pure planes, and the search tried only three of each face's four endings, so which parent compound's layer meets the contact, and a surplus of up to a plane, may come from that limit or from only a slight preference"]}, "run_times": ["structure search with the learned potential PET-MAD, 3 runs (124 to 154 atoms): 567 to 997 s each on 16 vCPUs (AMD EPYC).", "r²SCAN relaxation in our DFT code, 3 runs (124 to 154 atoms): 120 to 307 s each on 16 vCPUs (AMD EPYC).", "r²SCAN single point in our DFT code (154 atoms): 1,814 s on 16 vCPUs (AMD EPYC).", "r²SCAN single point in our DFT code, 2 runs (124 atoms): 157 to 250 s each on 16 vCPUs (AMD EPYC, Intel Xeon)."]}